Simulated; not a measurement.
{"formula": "Sr2MgMoO6", "space_group": "C2/m", "property": "band gap", "method": {"name": "HSE06, without phonons or spin–orbit coupling, but for the values that name the coupling", "program": "dft", "known_error": "In our tests on 25 oxides of early transition metals to which it gave 2 to 4 eV, HSE06 missed the measured gap, mostly an edge of absorption, by 0.4 eV on average, and was usually too wide."}, "notes": ["HSE06's band edges were sought on its k-mesh, at points where the ground state's bands lie at or near their edges, and where its own levels pointed to a narrower gap. So a place that symmetry doesn't fix is usually taken from those bands, and is only rough.", "Coordinates of k are in the reciprocal axes of the conventional cell.", "The remaining notes are on the crystal's structure and ground state.", "A measured crystal that otherwise matches it is reported with a distortion to a lower symmetry, which the calculated one lacks."], "structure": {"cell": {"a": 9.658, "b": 5.576, "c": 5.609, "beta": 125.44}, "sites": [["Sr", "4i", 0.2502, 0, 0.7479], ["Mg", "2a", 0, 0, 0], ["Mo", "2d", 0, 0.5, 0.5], ["O", "4i", 0.2593, 0, 0.2112], ["O", "8j", 0.025, 0.2582, 0.2849]], "relaxed_in": "r²SCAN", "starting_structure": "a calculated one from the Alexandria database"}, "values": {"band_gap_eV": 3.54, "gap_type": "indirect, but nearly direct", "valence_top_at": "near k = (0.47, 0, 0)", "conduction_bottom_at": "zone-boundary point k = (1, 0, 0)", "least_direct_gap_eV": 3.55, "least_direct_gap_at": "zone-boundary point k = (1, 0, 0)", "band_gap_with_spin_orbit_eV": 3.54}, "measured": ["The measured optical gap is 2.7 eV, at room temperature, from the onset of optical absorption, for the crystal whose published structure has space group P-1 (quoted by Berger and Neaton, Physical Review B, 2012).", "A measured optical gap includes the effect of vibrations, which usually narrow it, by as much as 1 eV in the widest gaps. The exciton's binding lowers it too, and only some calculations include that. It can lie above a calculated one where the gap is indirect or forbidden, or where it is read from a Tauc plot, which depends on the kind of transition that is assumed.", "Measured on Sr2MgMoO6 (I4/m): band gap 2.7 eV (powder, diffuse reflectance)."], "ground_state": {"method": "r²SCAN", "program": "dft", "energy_above_hull_meV_per_atom": 0, "band_gap_eV": 2.56, "magnetic_order": "none"}, "notes_on_the_results": {"notes": ["Spin–orbit coupling doesn't change the gap in r²SCAN on this structure, and so is taken not to change HSE06's."]}, "run_times": {"this_property": ["HSE06 single point with band energies (10 atoms, 4×4×4 k-mesh, bands at 4 k-points): 11 s on 16 vCPUs (AMD EPYC).", "r²SCAN+SOC single point with band energies (10 atoms, 4×4×4 k-mesh, with a search for the band edges over many further k-points): 7 s on 16 vCPUs (AMD EPYC).", "Together these used 4.8 vCPU-minutes.", "Of these, the runs added for a study of the band edges with spin–orbit coupling (methods run: r²SCAN+SOC) used 1.9 vCPU-minutes.", "A calculation may also rest on runs that weren't added for it."]}}